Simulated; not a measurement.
{"formula": "Sr3CuIrO6", "space_group": "C2/c", "property": "Bader charges", "method": {"name": "r²SCAN, with Bader's analysis of the density", "program": "our DFT code", "known_error": "In our tests on over 100 crystals, our DFT code's and VASP's mean charges of an element differed by 0.01 e in the median, and by about 0.3 e at most, in perchlorates, where our DFT code's match a calculation with all the electrons."}, "notes": ["A Bader charge is not an oxidation state: in a salt it's usually smaller, and in an alloy it also counts how the atoms share the space.", "Our own script averages the atoms' charges, and gives any maximum of the density on a bond between two like atoms of a non-metal or metalloid to those atoms.", "The values leave out spin–orbit coupling.", "The remaining notes are on the crystal's structure and ground state.", "The ground state's two gaps alone don't show whether spin–orbit coupling has inverted the bands.", "The magnetic orders were compared without spin–orbit coupling, which is strong on Ir, and can change which is lowest.", "r²SCAN can choose the wrong magnetic order, or give one to a crystal that really has none."], "caution": "The crystal's structure or ground state is in some doubt; see the notes after the results.", "values": {"mean_charges_e": {"Sr": 1.59, "Cu": 1.02, "Ir": 1.65, "O": -1.24}, "mean_basin_volumes_Å3": {"Sr": 16.1, "Cu": 11.8, "Ir": 11.8, "O": 13.3}}, "structure": {"cell": {"a": 9.299, "b": 9.75, "c": 6.697, "beta": 91.29}, "sites": [["Sr", "4e", 0, 0.1033, 0.25], ["Sr", "8f", 0.1858, 0.4239, 0.3762], ["Cu", "4e", 0, 0.6875, 0.25], ["Ir", "4c", 0.25, 0.25, 0], ["O", "8f", 0.057, 0.3412, 0.0353], ["O", "8f", 0.1463, 0.0757, 0.9298], ["O", "8f", 0.2109, 0.3178, 0.7159]], "relaxed_in": "r²SCAN", "starting_structure": "a measured one from the Crystallography Open Database"}, "ground_state": {"method": "r²SCAN", "program": "our DFT code", "energy_above_hull_meV_per_atom": 0, "magnetic_order": "antiferromagnetic"}, "notes_on_the_results": {"notes": ["The remaining notes are on the crystal's structure and ground state.", "Without a U, the gap in r²SCAN of a compound with moments on an open d shell can be several times too narrow."]}, "run_times": {"this_property": ["Our DFT code, r²SCAN single point with Bader charges (22 atoms, 288 k-points, spin-polarised): 3.9 min on 16 vCPUs (AMD EPYC)."]}}